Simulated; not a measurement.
{"formula": "SrAlB3O6F2", "space_group": "P2_1/c", "property": "spin–orbit splittings at the band edges", "method": {"name": "r²SCAN with spin–orbit coupling", "program": "dft", "known_error": "In our tests on 11 semiconductors with no atom heavier than tellurium, r²SCAN's split-off energies were typically 5% under the measured ones (in Carrier and Wei, arXiv:cond-mat/0403409), while its gaps are usually too narrow, and its spin splittings have had only one test against measurement (Sakano et al., arXiv:1205.3005)."}, "notes": ["The bands, and so the gap, were made self-consistent with spin–orbit coupling, with no atom moved.", "The crystal has an inversion, which with time reversal keeps every level twofold, so no band's spins are split.", "Coordinates of k are in the reciprocal axes of the conventional cell.", "The remaining notes are on the crystal's structure and ground state.", "The gap in r²SCAN is typically 20 to 30% too narrow, by our tests."], "values": {"r²SCAN_gap_without_the_coupling_eV": 6.61, "r²SCAN_gap_with_the_coupling_eV": 6.61, "valence_top_at": "near k = (0.04, 0, 0.12)", "conduction_bottom_at": "Γ", "valence_spin_splitting_meV": 0, "valence_spin_splitting_coefficient_α_eV_Å": 0, "conduction_spin_splitting_meV": 0, "conduction_spin_splitting_coefficient_α_eV_Å": 0}, "structure": {"cell": {"a": 6.954, "b": 12.497, "c": 7.271, "beta": 110.5}, "sites": [["Sr", "4e", 0.1624, 0.1414, 0.1255], ["Al", "4e", 0.0515, 0.0967, 0.6237], ["B", "4e", 0.2877, 0.7431, 0.0155], ["B", "4e", 0.3605, 0.5675, 0.168], ["B", "4e", 0.4778, 0.0997, 0.8543], ["O", "4e", 0.1046, 0.7171, 0.8855], ["O", "4e", 0.1671, 0.5342, 0.0839], ["O", "4e", 0.2913, 0.1397, 0.8239], ["O", "4e", 0.3423, 0.6505, 0.5372], ["O", "4e", 0.4253, 0.6686, 0.1384], ["O", "4e", 0.4867, 0.0023, 0.2109], ["F", "4e", 0.0306, 0.5358, 0.6887], ["F", "4e", 0.1561, 0.1637, 0.4567]], "relaxed_in": "r²SCAN", "starting_structure": "a calculated one from the Open Quantum Materials Database"}, "ground_state": {"method": "r²SCAN", "program": "dft", "energy_above_hull_meV_per_atom": 1, "magnetic_order": "none"}, "notes_on_the_results": {"notes": ["Without the coupling, neither edge is a threefold level that lies clear of the other bands, so no split-off energy is given."]}, "run_times": {"this_property": ["r²SCAN+SOC single point with band energies (52 atoms, 18 k-points, with a search for the band edges over many further k-points): 44 s on 16 vCPUs (AMD EPYC)."]}}